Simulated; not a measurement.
{"formula": "Fe2Rh4GaAl", "space_group": "P4/mmm", "property": "magnetocrystalline anisotropy and orbital moments", "method": {"name": "r²SCAN with spin–orbit coupling, in the projected form, by second variation, summed by tetrahedra", "program": "dft", "known_error": "On 20 ferromagnetic metals in our tests, given their measured structures and orders, it had the measured easy direction for 16 and the anisotropy constant within a factor of two for 10, but another order can reverse its sign. r²SCAN has no unique form for spins that can tilt. On 60 random magnets with small cells, in the DFT code but with smearing, older PAW data and coarser k-meshes, the spin–orbit part in its multicollinear form, which we trust less, differed from the projected form's by a median of 21%, and had the other sign for 6. In the projected form, second variation came within 10% of self-consistent runs for 56 of the 58 of those that had both."}, "notes": ["The anisotropy is for 0 K, and includes the dipolar energy. We haven't tested the orbital moments against measurements.", "An element's sites are numbered as they come in the structure.", "The remaining notes are on the crystal's structure and ground state.", "r²SCAN can give a metal moments that are too large, or that the real one lacks, and can choose the wrong order."], "caution": "Some of these results are doubtful; see the notes after them.", "values": {"anisotropy_constant_MJ_per_m3": -0.26, "anisotropy_energy_meV_per_magnetic_atom": -0.086, "easy_plane_at_right_angles_to": "c", "direction_is_clear_of_the_k_point_error": true, "field_that_turns_it_out_of_the_plane_T": 0.65, "spin_magnetisation_T": 0.99, "orbital_moments_μB": {"spins along c": {"Fe1": 0.062, "Fe2": 0.062, "Rh": 0.032}, "spins along [110]": {"Fe1": 0.058, "Fe2": 0.059, "Rh": 0.033}}}, "structure": {"cell": {"a": 4.243, "c": 5.944}, "sites": [["Fe", "1a", 0, 0, 0], ["Fe", "1d", 0.5, 0.5, 0.5], ["Rh", "4i", 0, 0.5, 0.249], ["Ga", "1b", 0, 0, 0.5], ["Al", "1c", 0.5, 0.5, 0]], "relaxed_in": "r²SCAN", "starting_structure": "a calculated one from the Open Quantum Materials Database"}, "ground_state": {"method": "r²SCAN", "program": "dft", "energy_above_hull_meV_per_atom": 0, "magnetic_order": "ferromagnetic"}, "notes_on_the_results": {"notes": ["Spin–orbit coupling is added to the collinear state by second variation. In r²SCAN the spin moments within atomic spheres are Fe1 3.43, Fe2 3.43, Rh 0.61 μB. The magnetic atoms are taken to be those of Fe1 and Fe2.", "The spins lie in the plane at right angles to c. Along c they cost 0.086 meV per magnetic atom more, so K = −0.256 MJ/m³, to within about 0.091 from the k-points and how they are summed.", "In meV per magnetic atom, the energy along [110] less that along c is made of −0.0245 from spin–orbit coupling in second variation with smearing, −0.0605 from removing the smearing and −0.0006 from the dipolar fields between the atoms (without a sample's shape). Half the change in each element's spin–orbit energy is Fe +0.0807, Rh −0.0934, Ga −0.0007, Al −0.0001. That splits what two elements cause together equally between them, and would add up to the first part if second order were exact. The shares leave out what removing the smearing adds, so they are at best a rough guide to which element causes the anisotropy.", "Orbital moments are means over a site's atoms, projected on orthogonalised (Löwdin) atomic orbitals, in second variation, and positive where parallel to the atom's spin.", "As a magnet it has no easy axis, and so no magnetic hardness.", "The elements' parts nearly cancel, so second variation may be far off a self-consistent result.", "The dipolar part is summed over the spin density of the run without spin–orbit coupling. It leaves out each atom's field on itself, taking an atom to be all the points that lie nearest to it.", "In its projected form, r²SCAN sees the spin density only along the direction that is being tested, so a tilt of the spins away from that direction has no exchange field.", "The finest k-mesh has 11,664 points. The directions' energies are summed on it by tetrahedra, which have no smearing but converge more slowly with the k-mesh. The density, the spin and orbital moments and the elements' shares have a Gaussian smearing of 0.1 eV. The PAW data and the cutoff, of 561 eV, are the defaults of the DFT code."]}, "run_times": {"this_property": ["r²SCAN single point (8 atoms, 432 k-points, spin-polarised): 19 s on 4 vCPUs (Intel Xeon).", "NumPy and SciPy, dipolar sum over the spin density: 3 s on 4 vCPUs (Intel Xeon).", "r²SCAN single point with force-theorem magnetic anisotropy, continued from the converged state, 2 runs (8 atoms, 432 k-points, spin-polarised): 2.7 min (3,456-point k-mesh for the non-self-consistent bands) and 5.9 min (11,664-point k-mesh for the non-self-consistent bands) on 4 vCPUs (Intel Xeon).", "Together these used 36 vCPU-minutes."]}}